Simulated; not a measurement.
{"film": "amorphous InGaZnO₄ (cooled at 270 K/ps)", "defect": "a doubly ionised oxygen vacancy", "series": "Oxygen vacancies in whole cells of amorphous In–Ga–Zn oxides, from film to film", "method": "Plane-wave PAW DFT in our DFT code, at the one k-point (¼, ¼, ¼) and at the film's own fixed lattice. r²SCAN found the structures, with the middle of a smooth cutoff at 330 eV in the searches and then at 540 eV. HSE06, DD-PBE0 and HISS are single points at those structures, at 510 eV. DD-PBE0 has 1/ε∞ = 0.279 of exact exchange, by the film's calculated ε∞, and HISS is a double range-separated hybrid. An even number of electrons was relaxed without spin, and then tested for a lower magnetic state in r²SCAN, but not in the hybrids. \"HSE06, relaxed\" has each structure converged again in HSE06. The search alone was at the k-point (½, ½, ½). A site is named by the metals about its O in the perfect film. A vacancy's site is the O's place that is left over when all O are matched to those by the least movement. The vacancy was relaxed at every O, and again with each near O halfway into it. Further starts came from a learned potential, which relaxed nine hard shakes at every O, and annealed the 16 lowest sites for 16 ps at up to 900 K. The neutral vacancy was relaxed at every O and about the lowest ionised forms, with metals drawn together, but had no anneal of its own, which may raise the level. A neutral form counts only if it keeps its electrons, though one that gives them to the conduction band may lie lower. A minimum or a hop wasn't kept if its atoms that move over 0.5 Å (16 or more, for a neutral form) form a chain across the cell, and so join their own images. A glass can relax for good when it's disturbed. So at low or limiting minima the defect was undone and the film relaxed, and any gain of over 0.05 eV was added back there, and at each minimum that is nearer to that film than to the first. That test can miss a gain, so a low site may still owe some of its depth to one. It can also find a gain that a form hadn't taken, which puts that form too high. A vacancy's O was put back in its own place and in other holes, 24 of them for the lowest sites. A minimum's chain across the cell was counted from the first film. But once the search had ended, up to two refused minima of charge +2 were tested further, if they lay over 0.05 eV under the lowest and had no chain as counted from a film that had relaxed for good. Each was kept if it stayed that low after more tests for a gain, and also after allowing for its change against plain vacancies in a cell four times as large. A gain that those tests found was also added back at any kept minimum that is nearer to its film than to every earlier one. The table's energies are r²SCAN single points at 540 eV on the search's structures. An O's lowest minimum may also be one that the search for hops came upon, and the low sites were searched hardest. The cell's lowest were relaxed again at 540 eV. A linear fit of ours, of the hybrids' energies to interatomic distances, then picked any further minima of charge +2 that a hybrid might put under the lowest, and up to three of those were converged too. One was passed over if it lay in another relaxed film, or if its own or a neighbour's undoing showed a gain in r²SCAN, or by that fit one of over half its depth in a hybrid. No value is the fit's. A formation energy has the Fermi level at the same method's conduction edge, with the atoms at rest, counts O from ½O₂ and H from ½H₂, and has Kumagai and Oba's correction for a charge's images, as the mean over the cell's converged structures at that charge. The level is the Fermi level at which the lowest forms that were found at the two charges tie, wherever they lie in the cell. It's counted from that edge, so one in the gap is negative. Lengths, charges and harmonic wavenumbers are r²SCAN's. In, Ga and Zn count as bonded to O within 2.65, 2.35 and 2.5 Å, and to H within 2.45, 2.2 and 2.25. A bond to O is broken or made if it passes that by 0.15 Å on both sides.", "film's_making": "The film is modelled by 8 cubic, periodic and stoichiometric cells of 168 atoms, with no surface and no hydrogen of their own. A learned potential cooled each from a melt, at 270 K/ps from 1,900 to 700 K, at no pressure. r²SCAN relaxed the cells to zero pressure, though a cube keeps a shear stress of about 1 GPa, and aged them: it put a vacancy (neutral, and +2) or a proton at each O, or a hydride beside each metal atom, relaxed, undid that and relaxed again, and kept any form that was over 0.04 eV lower with no O–O or metal–metal bond. A wider search can still find lower ones. A sputtered or ALD film isn't made so, and its structure may differ.", "known_errors": "In six cells of different compositions, r²SCAN's search for the ionised vacancy went on with more starts at every O, about 65% more hops and a longer anneal at 1,000 K, which lowered the lowest site in two, by 0.05 and 0.15 eV (2 and 10% of the long-range barrier). None of those cells was of lowered density. A minimum that is nearer to several relaxed films than to the first takes the greatest of their gains, which may be too much. At the search's own sites every method takes r²SCAN's gain, which the lowest has in about a third of the cells. Some of a site's depth in a hybrid may be a gain of the film's that r²SCAN lacks. The remaining tests were of defects at single sites in such films. Forms in five compositions were relaxed again in cells eight times as large, in r²SCAN at the lower cutoff and with no new search. Some bare vacancies then gave their electrons to the band, and fell by 0.4 to 1.5 eV (30% of r²SCAN's gap or more), so the small cell can hold forms that a film wouldn't. They were all three neutral ones whose filled level lay within 0.3 eV of the conduction edge, three of 13 from there to 0.7, and seven of nine at +1 within 0.6, but none of 13 deeper forms. With electrons kept at the defect, 39 levels moved by 0.05 eV (root mean square; 4% of that gap), and 81 formation energies by 0.06, but 20 others, in which more than five atoms move over 0.5 Å, by 0.18 (15%). At the same structures, 16 r²SCAN levels differed in VASP by 0.04 eV, and 40 formation energies by 0.07 (root mean squares; 3 and 5% of the gap). From each method's conduction edge, 29 levels lay on average 0.57 eV higher in r²SCAN than in the RPA with G₀W₀'s edge, and 0.40 higher in HSE06 (19 and 14% of G₀W₀'s gap). DD-PBE0's and HISS's differed from the RPA's by 2 and 5% of it (root mean squares), though their gaps are 17% wider.", "lab_check": "We found no measured thermodynamic level or formation energy of this defect in an amorphous film, so those and their trends with composition are unchecked. In crystalline ZnO, each method makes the vacancy deep, with no stable +1 charge, as is observed. Its filled level's depth there was 32% (1.0 eV) less than its absorption peak's energy in HSE06, which misses our bar of 0.8 eV, and 9 to 11% less in DD-PBE0 and HISS. With no bar set, 53 neutral vacancies' filled levels in amorphous InGaZnO₄ were compared with the mean optical depths of states in two sorts of transistor, which were put down to vacancies only by comparison with DFT. On average HSE06's were 17 and 31% too shallow, DD-PBE0's 36 and 13% too deep, and HISS's within 15%. HSE06's gap of amorphous InGaZnO₄ is 21% under measured ones, and DD-PBE0's and HISS's are 8 to 9% over.", "cell": {"name": "cell 1", "atoms": "In24 Ga24 Zn24 O96", "side_Å": 13.06, "film's_density_g/cm³": 5.75, "defects_per_cm³": "4e+20"}, "table_in_r²SCAN": {"columns": "the O that was taken out and its metals; after a plain relaxation, the O whose place is vacant, the furthest move of an atom in Å and the energy; and the energy of the lowest minimum that was found with the first O's place vacant. Energies are in eV, over the table's lowest.", "rows": ["72 In2GaZn 91 2.4 1.09 none", "73 InZn3 73 0.6 3.16 3.16", "74 InGa2 74 1.1 0.92 0.61", "75 InGa2 77 2.0 0.93 2.24", "76 In3Ga 76 1.0 0.99 0.99", "77 Ga2Zn 77 0.9 0.47 0.28", "78 GaZn2 78 1.4 2.22 2.22", "79 InGa2Zn 79 0.7 1.15 1.15", "80 In2Ga 80 1.4 0.79 0.79", "81 In2Ga 81 1.5 1.94 1.67", "82 In3Zn 124 2.6 0.90 3.29", "83 InZn3 83 0.7 2.79 2.79", "84 InGaZn2 84 0.9 1.31 1.29", "85 In3Ga 85 0.8 1.79 1.76", "86 In2Zn2 86 1.4 0.92 0.70", "87 Ga2Zn 87 1.3 1.79 1.23", "88 In2Ga 88 0.9 2.01 1.89", "89 InGaZn 89 0.9 1.72 1.49", "90 In2Zn 90 1.2 0.57 0.00", "91 InGa2 91 0.5 1.09 1.03", "92 Ga2Zn 153 1.9 2.49 none", "93 InGaZn 93 1.8 0.72 0.72", "94 In2Ga 94 1.0 1.62 1.32", "95 InGaZn 95 0.6 3.30 3.30", "96 GaZn2 96 1.1 1.12 1.02", "97 InZn3 97 1.1 1.43 0.38", "98 GaZn3 98 0.6 2.52 2.41", "99 In2Zn 99 0.8 2.50 2.50", "100 InGaZn2 100 0.9 1.23 1.07", "101 GaZn2 101 0.7 2.65 2.65", "102 GaZn2 137 2.0 1.64 3.53", "103 In2Ga2 127 2.8 1.31 3.59", "104 In2GaZn 142 2.4 1.20 2.96", "105 In2GaZn 105 0.7 2.54 1.85", "106 InGaZn2 106 0.8 2.05 2.05", "107 In3Ga 107 0.5 1.93 1.93", "108 In2Ga2 108 0.7 1.89 1.89", "109 InGaZn 117 1.9 1.51 none", "110 In2Ga 110 1.1 1.26 1.26", "112 InGa2 112 1.3 3.29 3.29", "113 InGa2Zn 113 1.0 1.21 1.12", "114 In2Zn 114 1.5 0.70 0.58", "115 In2GaZn 115 1.1 1.42 1.12", "116 InGa2Zn 77 2.4 0.47 0.68", "117 Ga2Zn 117 0.9 1.48 1.44", "118 In2GaZn 118 0.9 2.28 2.24", "119 In2Ga2 119 1.1 1.90 1.78", "120 In3 120 1.6 1.23 1.23", "121 InGaZn2 121 1.3 1.59 0.88", "122 In3 122 0.8 1.29 1.14", "123 InGa2 121 1.8 1.19 2.78", "124 In3 124 1.0 0.99 0.59", "125 InGaZn 125 1.7 0.75 0.36", "126 In2GaZn 126 0.5 1.65 0.95", "127 In3Zn 127 0.7 1.31 1.31", "128 In2Ga 124 1.7 0.72 0.93", "129 InGaZn 129 1.4 0.73 0.73", "130 In2Ga 130 0.7 2.86 2.45", "131 Ga3 131 1.0 1.19 1.19", "132 InGaZn 132 0.7 1.05 1.05", "133 InGa2 133 1.1 1.99 1.22", "134 In3Ga 134 0.8 1.37 1.37", "135 Ga2Zn 135 0.9 1.61 0.82", "136 InGaZn 155 3.4 1.19 3.28", "137 InGa2Zn 137 1.0 1.76 1.43", "138 InGaZn2 138 0.5 1.75 0.80", "139 In2Ga 139 0.6 1.35 0.98", "140 Ga2Zn 140 1.0 1.59 0.94", "141 In3Ga 141 0.5 2.26 2.01", "142 InZn3 142 0.9 1.20 0.66", "143 InGaZn 143 1.3 1.25 1.19", "144 GaZn2 144 0.8 1.78 1.14", "145 In3Zn 145 0.5 1.70 1.70", "146 InGaZn2 146 1.5 0.91 0.76", "147 In3 147 0.9 1.26 1.25", "148 InZn3 148 1.1 1.55 1.55", "149 InGaZn2 149 0.6 3.14 3.14", "150 In3Zn 150 1.4 0.67 0.67", "151 InGaZn2 151 1.4 1.55 1.55", "152 Ga3 74 1.8 0.92 none", "153 InGaZn 153 1.3 1.68 1.68", "154 In3Ga 154 0.8 1.73 1.73", "155 InGaZn 155 0.9 1.18 1.18", "156 GaZn3 156 1.0 2.28 1.69", "157 GaZn2 157 0.9 1.60 0.51", "158 In2Zn 158 0.8 1.02 0.34", "159 InGaZn2 158 3.1 1.02 none", "160 InGa2 160 0.9 1.90 1.90", "161 InGaZn 161 0.9 1.78 1.77", "162 In2GaZn 122 2.2 1.29 2.44", "163 GaZn2 163 1.4 1.93 1.61", "164 InGa2Zn 164 0.8 2.62 2.62", "165 InGa2 115 2.2 1.42 none", "166 InGaZn 166 1.2 0.41 0.41", "167 InGaZn 167 0.6 2.21 1.96"], "after_a_plain_relaxation": {"mean_eV": 1.55, "standard_deviation_eV": 0.65, "mean_by_metals_eV": {"In3Zn": "1.14 at 4 sites", "In3": "1.19 at 4 sites", "In2Zn": "1.20 at 4 sites", "InGaZn": "1.39 at 14 sites", "InGa2Zn": "1.44 at 5 sites", "In2Ga": "1.57 at 8 sites", "Ga2Zn": "1.57 at 6 sites", "InGa2": "1.59 at 8 sites", "InGaZn2": "1.62 at 9 sites", "In2GaZn": "1.64 at 7 sites", "In3Ga": "1.68 at 6 sites", "In2Ga2": "1.70 at 3 sites", "GaZn2": "1.85 at 7 sites", "InZn3": "2.02 at 5 sites"}}}, "O_whose_plain_relaxation_failed_or_spanned_the_cell": {"In2Zn2": 1}, "cell's_gap_eV": {"r²SCAN": 1.52, "HSE06": 2.63, "DD-PBE0": 3.61, "HISS": 3.57, "HSE06, relaxed": 2.67}, "lowest_at_charge_+2": [{"site": "O 90 (In2Zn)", "its_metals_in_the_perfect_film_(and_how_many_O_each_has)": "Zn at 1.87 Å (3 O), In at 2.09 Å (4 O), In at 2.21 Å (6 O)", "film's_change": {"furthest_move": "Zn by 3.13 Å", "move_over_0.5_Å": "4 Zn, 2 Ga, 7 O and 2 In", "bonds_broken": "2 Ga–O and 7 Zn–O", "bonds_made": "2 In–O, 2 Ga–O and 9 Zn–O"}, "atoms_within_3.5_Å_xyz": "O 0.73 1.54 -1.60; In -2.48 1.24 0.03; O -1.35 -1.95 1.48; O -2.75 -0.53 -0.83; O -1.14 2.75 0.54; Zn -0.58 0.86 -2.94; O 2.08 -1.54 1.97; Ga 2.43 0.92 -1.98; Zn 0.32 -2.31 2.31; Ga -0.17 3.14 -1.10; In 3.06 0.17 1.35; Ga -2.67 -2.07 0.19; O -1.80 2.12 -1.94; O 2.41 2.07 1.46", "formation_energy_eV": {"r²SCAN": 2.05, "HSE06": 2.25, "DD-PBE0": 3.09, "HISS": 3.17, "HSE06, relaxed": 2.3}, "notes": ["Here or in a minimum beside it the film itself has relaxed for good, for which 0.46 eV, from the search, was added to every method's energy."]}, {"site": "O 90 (In2Zn)", "its_metals_in_the_perfect_film_(and_how_many_O_each_has)": "Zn at 1.87 Å (3 O), In at 2.09 Å (4 O), In at 2.21 Å (6 O)", "film's_change": {"furthest_move": "Zn by 3.10 Å", "move_over_0.5_Å": "5 Zn, 2 Ga, 2 In and 6 O", "bonds_broken": "2 Ga–O and 7 Zn–O", "bonds_made": "1 In–O, 1 Ga–O and 8 Zn–O"}, "atoms_within_3.5_Å_xyz": "O 0.76 1.55 -1.59; In -2.43 1.19 0.12; O -1.35 -1.92 1.48; O -2.81 -0.55 -0.78; Zn -0.53 0.77 -2.88; O -1.13 2.75 0.59; O -1.78 1.97 -1.85; O 2.09 -1.54 1.94; Zn 0.32 -2.30 2.29; Ga 2.46 0.94 -1.99; Ga -0.17 3.14 -1.07; In 3.09 0.16 1.34; Ga -2.70 -2.09 0.22", "formation_energy_eV": {"r²SCAN": 2.09, "HSE06": 2.24, "DD-PBE0": 3.08, "HISS": 3.12, "HSE06, relaxed": 2.29}, "notes": ["Here or in a minimum beside it the film itself has relaxed for good, for which 0.46 eV, from the search, was added to every method's energy."]}, {"site": "O 90 (In2Zn)", "its_metals_in_the_perfect_film_(and_how_many_O_each_has)": "Zn at 1.87 Å (3 O), In at 2.09 Å (4 O), In at 2.21 Å (6 O)", "film's_change": {"furthest_move": "Zn by 3.16 Å", "move_over_0.5_Å": "5 Zn, 16 O, 4 In and 3 Ga", "bonds_broken": "6 In–O, 3 Ga–O and 8 Zn–O", "bonds_made": "8 In–O, 2 Ga–O and 10 Zn–O"}, "atoms_within_3.5_Å_xyz": "O 0.64 1.55 -1.71; O -1.45 -1.88 1.44; O -1.24 2.56 0.40; O -2.76 -0.34 -0.98; O 2.02 -1.54 1.96; Zn 0.24 -2.28 2.28; In 2.96 0.16 1.31; Ga 2.33 0.95 -2.07; Zn -0.60 0.86 -3.10; Ga -2.71 -1.86 0.08; Ga -0.27 3.15 -1.19; In 0.40 2.82 1.84; O 2.43 2.11 1.35", "formation_energy_eV": {"r²SCAN": 2.2, "HSE06": 2.47, "DD-PBE0": 3.34, "HISS": 3.47, "HSE06, relaxed": 2.52}, "notes": ["Here or in a minimum beside it the film itself has relaxed for good, for which 0.46 eV, from the search, was added to every method's energy."]}], "lowest_at_charge_0,_from_212_starts": [{"site": "O 92 (Ga2Zn)", "trapped_electrons": {"in_a_bond_whose_level_is_mixed_with_r²SCAN's_highest_valence_state,_or_lies_under_it": "Ga with 3 O (and gains 0.69 e), Ga with 3 O (and gains 0.52 e)", "closest_of_those_metals": "Ga–Ga at 2.48 Å, against 3.24 in the perfect film"}, "film's_change": {"furthest_move": "O by 0.82 Å", "move_over_0.5_Å": "2 O, 1 Zn and 1 Ga", "bonds_broken": "1 Ga–O", "bonds_made": "2 Zn–O"}, "atoms_within_3.5_Å_xyz": "Ga -0.39 -1.58 0.12; Ga -0.17 0.40 1.59; O 0.42 1.89 0.59; Zn -0.01 2.39 -1.20; O 1.21 -2.48 -0.61; O -1.66 -2.01 -1.27; Zn 2.46 1.54 0.17; Zn 2.61 -1.29 -1.21; O 1.12 0.59 2.95; O -1.56 1.10 2.63; O 1.97 2.03 -1.78; O -1.22 -2.99 1.04; O 3.44 -0.06 0.03", "formation_energy_eV": {"r²SCAN": 2.75, "HSE06": 2.65, "DD-PBE0": 2.7, "HISS": 2.97, "HSE06, relaxed": 2.64}}, {"site": "O 142 (InZn3)", "trapped_electrons": {"of_the_highest_filled_level": "In with 4 O has 25% (and gains 0.71 e), Zn with 3 O has 18% (and gains 0.34 e)", "closest_of_those_metals": "In–Zn at 2.63 Å, against 3.14 in the perfect film"}, "film's_change": {"furthest_move": "Zn by 0.75 Å", "move_over_0.5_Å": "2 Zn", "bonds_made": "1 Zn–O"}, "atoms_within_3.5_Å_xyz": "In 0.88 -0.56 1.28; Zn 0.57 1.59 -0.20; O -1.13 -2.10 -0.62; Zn -2.18 1.44 0.65; O -2.39 0.61 -1.14; O -0.60 2.54 1.06; Zn 0.63 -2.51 -1.15; Ga -1.94 -1.06 -1.83; O 1.45 -2.54 0.52; O 2.60 1.70 -0.15; O 0.26 2.59 -1.86; O -0.94 -0.11 -3.22; O 1.15 1.19 2.97", "formation_energy_eV": {"r²SCAN": 2.79, "HSE06": 2.65, "DD-PBE0": 2.71, "HISS": 3.06, "HSE06, relaxed": 2.64}}], "level_(+2/0)_from_the_conduction_edge_eV": {"r²SCAN": 0.35, "HSE06": 0.2, "DD-PBE0": -0.19, "HISS": -0.07, "HSE06, relaxed": 0.17}, "methods_agree_on_its_sign": false, "notes": ["The defect was undone at 88 minima of charge +2, and gains of up to 0.46 eV were added back at 8 of all 576."], "run_times": ["rough r²SCAN relaxations of a search, in our DFT code, 91 runs (167 atoms): 71 to 1,202 s each on 4 vCPUs (AMD EPYC, Intel Xeon).", "relaxations with a learned potential, and not DFT, 2 runs (167 atoms): 85 to 87 s each on one shared H100.", "anneals by molecular dynamics, and relaxations with a learned potential, and not DFT, 2 runs (167 atoms): 382 to 402 s each on one shared H100.", "r²SCAN single points at the search's sites, with the search for lower states, in our DFT code, 7 runs (167 atoms): 25 to 448 s each on one H200.", "rough r²SCAN relaxations of a search, in our DFT code, 27 runs (167 atoms): 24 to 52 s each on one H200.", "r²SCAN relaxation and single point, in our DFT code, 8 runs (167 atoms): 12 to 19 s each on one H200.", "single points in HSE06, DD-PBE0, HISS, with the search for lower states, in our DFT code, 18 runs (167 to 168 atoms): 37 to 82 s each on one H200.", "HSE06 relaxation and single point, in our DFT code, 9 runs (167 to 168 atoms): 20 to 26 s each on one H200.", "r²SCAN relaxation and single point, in our DFT code (168 atoms): 14 s on one H100.", "rough r²SCAN relaxations of a search, in our DFT code (168 atoms): 43 s on 8 vCPUs (AMD EPYC).", "single points in r²SCAN, HSE06, DD-PBE0, HISS, with the search for lower states, in our DFT code (168 atoms): 129 s on one H100.", "single points in HSE06, with the search for lower states, in our DFT code (168 atoms): 36 s on one H200.", "single points in HSE06, DD-PBE0, HISS, with the search for lower states, in our DFT code, 3 runs (167 atoms): 42 to 52 s each on one H100.", "the whole cell's rough r²SCAN force constants, by finite differences, in our DFT code, 17 runs (167 atoms): 114 to 251 s each on one H200.", "r²SCAN saddle search and single point, in our DFT code, 11 runs (167 atoms): 13 to 25 s each on one H200.", "HSE06 saddle search and single point, in our DFT code, 9 runs (167 atoms): 27 to 60 s each on one H200.", "HSE06 saddle search and single point, in our DFT code, 2 runs (167 atoms): 28 to 29 s each on one H100.", "the molecule O₂ in each method, in our DFT code (2 atoms): 69 s on one H200.", "r²SCAN saddle search and single point, in our DFT code (167 atoms): 315 s on 8 vCPUs (Intel Xeon).", "the whole cell's rough r²SCAN force constants, by finite differences, in our DFT code (167 atoms): 135 s on one H100."]}